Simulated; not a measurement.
{"formula": "LaPdZn4", "space_group": "Pmma", "property": "optical response and colour of a metal", "method": {"name": "r²SCAN", "program": "dft", "known_error": "In our tests on 21 metals, its reflectance near 633 nm missed the measured one by 4 percentage points in the median, but by 19 to 28 in copper, TiN and AuAl₂, and in an earlier test by 38 in VN."}, "notes": ["The spectrum is that of independent particles, without local fields or spin–orbit coupling. The free electrons' damping isn't calculated, but taken as 0.1 eV. The transitions between bands are smeared by 0.1 eV, and their lifetimes, which would smooth peaks and dips, are left out.", "A reflectance is a flat surface's at normal incidence, and the colour is that of its mirror reflection in daylight. They and ε are means over polarisations. The film is free-standing and has that mean ε, and the sunlight is AM1.5G. The sphere is far smaller than the wavelength, and a value for a range is a mean over photon energy.", "r²SCAN misplaces the f levels of La, so the transitions from or to them are unreliable.", "The lowest plasmon is taken as the first energy at which ε₁ rises through zero with an ε₂ under 2, or under 5 if that zero is sharp. The strongest peak of energy loss can lie far higher. Over 8 eV ε₁ often grazes zero, so the plasmon can be many eV wide, and another zero could have counted. Its energy hasn't been tested against measurement."], "values": {"unscreened_plasma_energy_of_free_electrons_eV": 4.21, "least_unscreened_plasma_energy_over_polarisations_eV": 3.6, "polarisation_of_plasmon_and_onset": "along b", "lowest_plasmon_eV": 11.94, "interband_onset_eV": null, "reflectance_percent": {"450 nm": 55, "550 nm": 60, "633 nm": 61, "650 nm": 61}, "permittivity_at_633_nm": {"ε1": -7.4, "ε2": 21}, "interband_ε2": {"0.5 eV": 84, "0.75 eV": 56, "1 eV": 34, "1.25 eV": 25, "1.5 eV": 20, "2 eV": 19, "3 eV": 11, "5 eV": 6.0}, "plasmonic_quality_−ε1/ε2_at_633_nm": 0.36, "colour_CIELAB": {"L*": 82, "a*": -1, "b*": 4, "C*": 4}, "sunlight_absorbed_by_an_opaque_piece_percent": 35, "daylight_through_a_10_nm_film_percent": 25, "width_of_hyperbolic_range_eV": 0.0, "absorption_of_a_small_sphere_in_water_um2_per_um3": {"400 to 700 nm": 18, "700 to 1350 nm": 5.5}, "mean_interband_ε2_from_800_to_2500_nm": 40}, "structure": {"cell": {"a": 7.873, "b": 4.097, "c": 6.979}, "sites": [["La", "2e", 0.25, 0, 0.3896], ["Pd", "2e", 0.25, 0, 0.792], ["Zn", "2a", 0, 0, 0], ["Zn", "2f", 0.25, 0.5, 0.0465], ["Zn", "4j", 0.0459, 0.5, 0.7266]], "relaxed_in": "r²SCAN", "starting_structure": "a calculated one from the Alexandria database"}, "ground_state": {"method": "r²SCAN", "program": "dft", "energy_above_hull_meV_per_atom": 84, "magnetic_order": "none"}, "notes_on_the_results": {"notes": ["The free electrons' plasma energy is 4.21 eV (4.2 along a, 4.8 along b and 3.6 along c). The plasmon is given for light polarised along b, where the crystal conducts best. With the transitions between bands, the lowest plasmon lies at 11.94 eV, where that polarisation's ε₁ rises through zero and ε₂, with the free electrons' part, is 0.91.", "For light polarised along b, the ε₂ of the transitions between bands is already over 1 at 0.3 eV, the lowest energy that is looked at, so no onset is given. A clear window, in which it stays under 1 just above the plasmon, is looked for only where the plasmon lies under 5 eV.", "At 633 nm, by axis, ε is −3.6 + 18i along a, −6.5 + 20i along b and −12 + 24i along c. Depending on the polarisation, it reflects 56% along a, 61% along b and 67% along c, a contrast of 11 points.", "The absorption of a small sphere of it in water has no strong, clear peak between 0.5 and 5 eV, but rises to 88 μm² per μm³ by 5 eV. The sphere's plasmon needs ε₁ near −3.5 and a small ε₂."]}, "run_times": {"this_property": ["r²SCAN single point with independent-particle optics (12 atoms, 270 k-points, 135-point k-mesh for the optics, 180 bands, k·p interpolation between the k-points): 2.9 min on 4 vCPUs (Intel Xeon)."]}}